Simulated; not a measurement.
{"formula": "BaMg6Tl2", "space_group": "P4/mmm", "property": "optical response and colour of a metal", "method": {"name": "r²SCAN", "program": "dft", "known_error": "In our tests on 21 metals, its reflectance near 633 nm missed the measured one by 4 percentage points in the median, but by 19 to 28 in copper, TiN and AuAl₂, and in an earlier test by 38 in VN."}, "notes": ["The spectrum is that of independent particles, without local fields or spin–orbit coupling. The free electrons' damping isn't calculated, but taken as 0.1 eV. The transitions between bands are smeared by 0.1 eV, and their lifetimes, which would smooth peaks and dips, are left out.", "A reflectance is a flat surface's at normal incidence, and the colour is that of its mirror reflection in daylight. They and ε are means over polarisations. The film is free-standing and has that mean ε, and the sunlight is AM1.5G. The sphere is far smaller than the wavelength, and a value for a range is a mean over photon energy. The dip is the lowest clear local minimum from 390 to 750 nm, and its place is only rough.", "The lowest plasmon is taken as the first energy at which ε₁ rises through zero with an ε₂ under 2, or under 5 if that zero is sharp. The strongest peak of energy loss can lie far higher. Over 8 eV ε₁ often grazes zero, so the plasmon can be many eV wide, and another zero could have counted. Its energy hasn't been tested against measurement."], "structure": {"cell": {"a": 4.814, "c": 10.469}, "sites": [["Ba", "1a", 0, 0, 0], ["Mg", "1b", 0, 0, 0.5], ["Mg", "1d", 0.5, 0.5, 0.5], ["Mg", "4i", 0, 0.5, 0.3051], ["Tl", "2h", 0.5, 0.5, 0.1471]], "relaxed_in": "r²SCAN", "starting_structure": "a calculated one from the Alexandria database"}, "values": {"unscreened_plasma_energy_of_free_electrons_eV": 5.11, "polarisation_of_plasmon_and_onset": "none, as they are those of the mean ε", "lowest_plasmon_eV": 10.09, "interband_onset_eV": null, "reflectance_percent": {"450 nm": 73, "550 nm": 69, "633 nm": 73, "650 nm": 72}, "permittivity_at_633_nm": {"ε1": -17, "ε2": 20}, "dip_in_reflectance": {"wavelength_nm": 500, "reflectance_percent": 66}, "interband_ε2": {"0.5 eV": 65, "0.75 eV": 46, "1 eV": 31, "1.25 eV": 45, "1.5 eV": 29, "2 eV": 18, "3 eV": 7.4, "5 eV": 1.9}, "plasmonic_quality_−ε1/ε2_at_633_nm": 0.83, "colour_CIELAB": {"L*": 87, "a*": 4, "b*": -2, "C*": 4}, "sunlight_absorbed_by_an_opaque_piece_percent": 28, "daylight_through_a_10_nm_film_percent": 23, "width_of_hyperbolic_range_eV": 0.0, "absorption_of_a_small_sphere_in_water_um2_per_um3": {"400 to 700 nm": 13, "700 to 1350 nm": 3.7}, "mean_interband_ε2_from_800_to_2500_nm": 41}, "ground_state": {"method": "r²SCAN", "program": "dft", "energy_above_hull_meV_per_atom": 11, "magnetic_order": "none"}, "notes_on_the_results": {"notes": ["The free electrons' plasma energy is 5.11 eV (5.1 across c and 5.2 along c). With the transitions between bands, the lowest plasmon lies at 10.09 eV, where the mean ε₁ rises through zero and ε₂, with the free electrons' part, is 0.26.", "Up to 8 eV, the mean ε₂ of the transitions between bands has a local peak of 47 at 1.3 eV. It is already over 1 at 0.3 eV, the lowest energy that is looked at, so no onset is given. A clear window, in which it stays under 1 just above the plasmon, is looked for only where the plasmon lies under 5 eV.", "At 633 nm, depending on the polarisation, it reflects 72% across c and 75% along c, a contrast of 3 points.", "The absorption of a small sphere of it in water has no strong, clear peak between 0.5 and 5 eV, but rises to 331 μm² per μm³ by 5 eV. The sphere's plasmon needs ε₁ near −3.5 and a small ε₂.", "From 1.06 eV to 1.25 eV, ε₁ is negative for one polarisation and positive for another. But to count as hyperbolic it has to be larger in size than ε₂ in both, and no such range is 0.05 eV wide. Within that stretch it comes nearest at 1.16 eV, where ε is 9.2 + 37i across c and −28 + 38i along c."]}, "run_times": {"this_property": ["r²SCAN single point with independent-particle optics (9 atoms, 294 k-points, 147-point k-mesh for the optics, 122 bands, k·p interpolation between the k-points): 81 s on 4 vCPUs (Intel Xeon)."]}}